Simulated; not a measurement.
{"formula": "AgSeF6", "space_group": "Fm-3m", "property": "electric field gradients and quadrupole couplings", "method": {"name": "r²SCAN", "program": "dft", "known_error": "In our tests on 74 crystals, 83 quadrupole couplings of various elements lay typically 10% from the measured ones, and within 25% four times in five, though small ones can be far off."}, "notes": ["The gradients are for atoms at rest. Vzz is the tensor's principal value of largest size."], "caution": "The crystal's structure or ground state is in some doubt; see the notes after the results.", "values": {"sites": {"Ag": {"Vzz_1e21_V_per_m2": 0.0}, "Se": {"Vzz_1e21_V_per_m2": 0.0}, "F": {"Vzz_1e21_V_per_m2": 22.1, "asymmetry": 0.0, "Vzz_axis": "along ⟨100⟩ (towards a neighbouring Se)"}}}, "structure": {"cell": {"a": 8.29}, "sites": [["Ag", "4a", 0, 0, 0], ["Se", "4b", 0.5, 0.5, 0.5], ["F", "24e", 0.2751, 0, 0]], "relaxed_in": "r²SCAN", "starting_structure": "a calculated one from the Open Quantum Materials Database"}, "ground_state": {"method": "r²SCAN", "program": "dft", "energy_above_hull_meV_per_atom": 74, "magnetic_order": "none"}, "notes_on_the_results": {"notes": ["Among the atoms of F, Vzz lies along 3 different directions.", "By Löwdin's projections, F's p orbital along the axis of Vzz holds 1.63 electrons, and the two across it 1.96 each on average. These counts move charge from anions to cations, so they compare only between sites with like neighbours, and to about 0.03 electron. In our tests such counts followed large changes of a gradient, but not always those of about 10%.", "The remaining notes are on the crystal's structure and ground state.", "The crystal's relaxation began in space group P-1 with 8 atoms in the primitive cell, and ended within 0.03 Å of the higher symmetry of space group Fm-3m.", "In our runs, under 1% of the halogen-rich crystals that began from a measured structure were metals without moments. So the real crystal may distort, split its valences or take moments, and have a gap, though HSE06 seldom opened one in such a metal's own structure."]}, "run_times": {"this_property": ["r²SCAN single point with electric field gradients, 2 runs (8 atoms): 9 s (11×11×11 k-mesh) and 14 s (14×14×14 k-mesh) on 16 vCPUs (AMD EPYC).", "r²SCAN single point (8 atoms, 9×9×9 k-mesh): 25 s on 4 vCPUs (AMD EPYC).", "Together these used 7.8 vCPU-minutes."]}}